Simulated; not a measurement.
{"formula": "Sc6Ni5Cu", "space_group": "Cmmm", "property": "plasma frequency and Fermi velocity", "method": {"name": "r²SCAN", "program": "The DFT code and BoltzTraP2 26.3.1", "known_error": "In our tests on 28 metals, its plasma frequencies missed the measured ones by 13% in the median and were mostly too high, most of all in the magnets Fe and FeSn, at 1.7 and 2.6 times the measured."}, "notes": ["BoltzTraP2 interpolated the bands from 3381 irreducible k-points. The sums over the Fermi surface are at 300 K, without spin–orbit coupling. The plasma frequency is Drude's, unscreened. All electrons are taken to have one mean free path λ, which isn't calculated. Correlations that make electrons heavier are left out."], "structure": {"cell": {"a": 4.472, "b": 13.416, "c": 6.318}, "sites": [["Sc", "4k", 0, 0, 0.2457], ["Sc", "8n", 0, 0.3317, 0.2477], ["Ni", "2b", 0.5, 0, 0], ["Ni", "4i", 0, 0.1664, 0], ["Ni", "4j", 0, 0.1673, 0.5], ["Cu", "2c", 0.5, 0, 0.5]], "relaxed_in": "r²SCAN", "starting_structure": "a calculated one from the Alexandria database"}, "values": {"plasma_frequency_eV": 5.57, "rms_fermi_velocity_1e5_m_per_s": 5.33, "resistivity_times_mean_free_path_1e-16_ohm_m2": 8.72, "lowest_plasma_frequency_eV": 5.47, "highest_plasma_frequency_eV": 5.66, "resistivity_times_mean_free_path_along_best_axis_1e-16_ohm_m2": 8.44, "resistivity_times_mean_free_path_along_worst_axis_1e-16_ohm_m2": 9.04}, "ground_state": {"method": "r²SCAN", "program": "dft", "energy_above_hull_meV_per_atom": 3, "magnetic_order": "none"}, "notes_on_the_results": {"notes": ["The plasma frequency is 5.66 eV along a, 5.57 along c and 5.47 along b, with a root mean square of 5.57. On their own k-mesh, these sums have 0.66 states per eV and atom at the Fermi level.", "The resistivity times λ is 8.44 × 10⁻¹⁶ Ω m² along a, 8.68 along c and 9.04 along b, with a harmonic mean of 8.72."]}, "run_times": {"this_property": ["r²SCAN single point with band energies, 13 runs (12 atoms, 216 k-points): from 13 s (bands at 83 k-points) to 33 s (bands at 846 k-points) on 16 vCPUs (AMD EPYC), summing to 5.4 min.", "BoltzTraP2, band interpolation and Boltzmann transport, 4 runs (12 atoms, 7 bands): from 5 s (83 irreducible k-points) to 10 s (1,222 irreducible k-points) on 4 vCPUs (Intel Xeon), summing to 26 s.", "BoltzTraP2, band interpolation and Boltzmann transport (12 atoms, 7 bands, 3,381 irreducible k-points): 35 s on 32 vCPUs (Intel Xeon).", "Together these used 1.8 vCPU-hours."]}}